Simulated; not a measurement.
{"formula": "BaSrZrS4", "space_group": "I4mm", "property": "Pockels effect", "method": {"name": "r²SCAN perturbation theory for χ⁽²⁾, the Raman tensors and the Born charges, and r²SCAN+rVV10 finite displacements for the vibrations at Γ, in a clamped cell at 0 K and at low optical frequency", "program": "The DFT code, with our own scripts for combining those by Veithen, Gonze and Ghosez's formula", "known_error": "In our tests of χ⁽²⁾, from which the electrons' part follows, on CdTe, ZnGeP₂, GaAs and ZnO, whose gaps in r²SCAN are under 1.5 eV, the largest entries were 1.2, 1.2, 1.35 and 3.2 times those measured with infrared light (ZnO's by Zu et al., arXiv:2304.14532), and a smaller entry was far rougher."}, "notes": ["The electrons' response keeps r²SCAN's own gap, which is about 0.8 eV on its k-mesh, though a mesh can miss the band edges. The electrons' part of r doesn't rest on the vibrations, and is given for its own best directions."], "caution": "The crystal's structure or ground state is in some doubt; see the notes after the results.", "structure": {"cell": {"a": 4.936, "c": 15.425}, "sites": [["Ba", "2a", 0, 0, 0], ["Sr", "2a", 0, 0, 0.2826], ["Zr", "2a", 0, 0, 0.6416], ["S", "2a", 0, 0, 0.4734], ["S", "2a", 0, 0, 0.8065], ["S", "4b", 0, 0.5, 0.1445]], "relaxed_in": "r²SCAN+rVV10", "starting_structure": "a calculated one from the Alexandria database"}, "values": {"largest_r_pm_per_V": null, "largest_n3r_pm_per_V": null, "largest_n3r_over_the_permittivity_along_the_field_pm_per_V": null, "largest_electrons_part_pm_per_V": 0.64, "refractive_indices_for_light_polarised": {"across c": 2.582, "along c": 2.455}}, "ground_state": {"method": "r²SCAN+rVV10", "program": "dft", "energy_above_hull_meV_per_atom": 84, "magnetic_order": "none"}, "notes_on_the_results": {"notes": ["No r is given. A vibration at Γ is imaginary, at 36i cm⁻¹, so in r²SCAN+rVV10 the crystal would distort, unless zero-point motion or heat holds it. The ions' response is given only at a minimum. That vibration's kinetic energy is 55% S and 43% Sr. Moving the atoms along the vibration at 36i cm⁻¹ would lower the space group to Cm, or further, depending on how its components are combined.", "The remaining notes are on the crystal's structure and ground state.", "At its size, the gap in r²SCAN+rVV10 is typically 20 to 40% too narrow, by our tests, and can be under half the real one."]}, "run_times": {"this_property": ["r²SCAN DFPT Raman tensors and χ⁽²⁾ with their ground state (7 atoms, 5×5×5 k-mesh, 10×10×10 k-mesh for the density and further k-points of its own for the field's response): 2.8 min on 16 vCPUs (Intel Xeon).", "r²SCAN+rVV10 finite-difference Γ-point phonons with their ground state, 2 runs (7 atoms): 60 s (512 k-points) and 2.4 min (147 k-points) on 16 vCPUs.", "r²SCAN DFPT permittivity and Born charges with their ground state (7 atoms, 147 k-points, 1,176-point k-mesh for the density and further k-points of its own for the field's response): 23 s on 16 vCPUs (AMD EPYC).", "Together these used 1.7 vCPU-hours."]}}